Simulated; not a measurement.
{"formula": "RbIn5S8", "space_group": "C2/m", "property": "electronic permittivity and Born charges", "method": {"name": "HSE06 perturbation theory, with the ions held, on the structure from r²SCAN", "program": "dft", "known_error": "In our tests of HSE06 on 19 crystals without moments, the electronic permittivity was typically 2% from the measured one, and at worst 35% too low."}, "notes": ["The indices and the reflectance, at normal incidence, hold well below the gap and above the vibrations, and the polarisability is by Clausius and Mossotti's relation. A single permittivity is a mean over directions, and the single index and the reflectance follow from the mean electronic permittivity. The principal indices are listed lowest first, and the birefringence is their spread.", "Tensors have x along a and y in the plane of a and b, and a Born tensor is that of the atom at its site's listed position, with a row for each direction of the field. An element's sites are numbered in the structure's order.", "The structure's stability wasn't tested in HSE06.", "The remaining notes are on the crystal's structure and ground state.", "The gap in r²SCAN is typically 20 to 30% too narrow, by our tests."], "caution": "Some of these results are doubtful; see the notes after them.", "structure": {"cell": {"a": 19.122, "b": 3.883, "c": 9.346, "beta": 103.11}, "sites": [["Rb", "2a", 0, 0, 0], ["In", "2d", 0, 0.5, 0.5], ["In", "4i", 0.1484, 0, 0.4224], ["In", "4i", 0.2111, 0, 0.8389], ["S", "4i", 0.0837, 0, 0.6313], ["S", "4i", 0.2634, 0, 0.3469], ["S", "4i", 0.3345, 0, 0.0209], ["S", "4i", 0.4264, 0, 0.705]], "relaxed_in": "r²SCAN", "starting_structure": "a calculated one from the Materials Project"}, "values": {"electronic_permittivity": 5.94, "refractive_index": 2.44, "principal_refractive_indices": [2.386, 2.434, 2.49], "birefringence": 0.104, "reflectance_below_the_gap": 0.175, "electronic_polarisability_Å3_per_formula_unit": 50.2, "electronic_permittivity_tensor": [[5.92, 0, -0.02], [0, 6.2, 0], [-0.02, 0, 5.69]], "born_charges_e": [{"site": "Rb", "mean": 1.49, "tensor": [[1.59, 0, 0.07], [0, 1.16, 0], [0.04, 0, 1.72]]}, {"site": "In1", "mean": 3.61, "tensor": [[4.64, 0, 0.16], [0, 4.09, 0], [0.11, 0, 2.1]]}, {"site": "In2", "mean": 3.08, "tensor": [[3.39, 0, -0.02], [0, 3.63, 0], [-0.27, 0, 2.21]]}, {"site": "In3", "mean": 3.68, "tensor": [[2.54, 0, 0.26], [0, 4.1, 0], [0.5, 0, 4.41]]}, {"site": "S1", "mean": -2.39, "tensor": [[-2.94, 0, -0.81], [0, -2.32, 0], [-0.6, 0, -1.91]]}, {"site": "S2", "mean": -2.55, "tensor": [[-2.29, 0, 0.52], [0, -2.86, 0], [0.5, 0, -2.5]]}, {"site": "S3", "mean": -2.18, "tensor": [[-1.59, 0, -0.07], [0, -2.47, 0], [-0.25, 0, -2.48]]}, {"site": "S4", "mean": -2.19, "tensor": [[-2.23, 0, 0.01], [0, -2.7, 0], [0.03, 0, -1.65]]}]}, "ground_state": {"method": "r²SCAN", "program": "dft", "energy_above_hull_meV_per_atom": 0, "magnetic_order": "none"}, "notes_on_the_results": {"notes": ["Those differ slightly, which adds to the error of any difference between the runs, and can by itself fail a check.", "The field's first k-mesh was too coarse, so HSE06's response is from a finer one."]}, "run_times": {"this_property": ["HSE06 single point (14 atoms, 15 k-points): 10 s on 16 vCPUs (AMD EPYC).", "HSE06 DFPT permittivity and Born charges with their ground state (14 atoms, 15 k-points): 14 min on 16 vCPUs (AMD EPYC).", "r²SCAN DFPT permittivity and Born charges with their ground state (14 atoms, 15 k-points): 27 s on 16 vCPUs (AMD EPYC).", "r²SCAN DFPT permittivity and Born charges with their ground state (14 atoms, 60 k-points, further k-points of its own for the field's response): 47 s on 16 vCPUs (AMD EPYC).", "HSE06 DFPT permittivity and Born charges with their ground state (14 atoms, 60 k-points, further k-points of its own for the field's response): 2.5 min on 32 vCPUs (Intel Xeon).", "Together these used 5.3 vCPU-hours."]}}